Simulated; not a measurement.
{"formula": "Mo2SbS2", "space_group": "P2_1/m", "property": "vacancy", "of": {"defect": "Sb vacancy", "charge": 0}, "method": {"name": "r²SCAN supercell, relaxed in a fixed cell", "program": "dft", "known_error": "In 25 pure metals the vacancy's energy was 0.3 eV from the measured one on average and up to 1.1 eV off; no alloy or metallic compound was checked, and of magnetic compounds only two oxides, whose O vacancies were 0.3 and 0.9 eV too high."}, "notes": ["It is in a supercell of 60 atoms that repeats every 10.0 Å.", "In the compound the chemical potential of Sb is at most its element's, and wherever it is lower, the vacancy costs less by as much.", "The values leave out spin–orbit coupling."], "structure": {"cell": {"a": 6.558, "b": 3.203, "c": 9.496, "beta": 105.7}, "sites": [["Mo", "2e", 0.1032, 0.25, 0.1128], ["Mo", "2e", 0.3397, 0.25, 0.5209], ["Sb", "2e", 0.0016, 0.25, 0.6611], ["S", "2e", 0.4723, 0.25, 0.3113], ["S", "2e", 0.7356, 0.25, 0.0056]], "relaxed_in": "r²SCAN", "starting_structure": "a measured one from the Crystallography Open Database"}, "values": {"formation_energy_with_its_atom_put_in_its_element_eV": 1.76, "the_same_with_no_atom_moved_eV": 2.15, "element_as": "rhombohedral Sb (space group R-3m)", "change_of_net_moment_muB": 0.0}, "ground_state": {"method": "r²SCAN", "program": "dft", "energy_above_hull_meV_per_atom": 0, "magnetic_order": "none"}, "notes_on_the_results": {"notes": ["Relaxing moves the nearest atoms: 5 Mo by 0.05 Å outwards on average; 4 Sb by 0.11 Å inwards on average.", "A learned potential (PET-OMat) gave DFT its first guess, and found no other low minimum by pushing the atoms around this vacancy."]}, "run_times": {"this_property": ["The learned potential PET-OMat, relaxations of a supercell with a vacancy (59 atoms, 1 defect position): 37 s on 16 vCPUs (AMD EPYC).", "r²SCAN relaxation in a fixed cell, 2 runs (16 k-points, 5 steps): 25 s (59 atoms) and 42 s (60 atoms) on 16 vCPUs (AMD EPYC).", "r²SCAN single point, 5 runs: from 29 s (10 atoms, 900 k-points) to 2.7 min (59 atoms, 150 k-points) on 16 vCPUs, summing to 6.3 min.", "r²SCAN single point (10 atoms, 96 k-points): 11 s on 4 vCPUs (AMD EPYC).", "Together these used 2.2 vCPU-hours.", "Its runs, timed or not, include those on the perfect crystal, but not any shared ones behind its element's energy."]}}